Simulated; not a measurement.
{"formula": "PdSe2", "space_group": "P2_1/c", "property": "point defect", "of": {"defect": "S on Se's site"}, "method": {"name": "r²SCAN+rVV10 supercell at one k-point, searched from several starting structures in PBEsol, corrected for its size, and set against HSE06's band edges", "program": "VASP 6.6.1, with our DFT code for the band edges and the permittivity, and pydefect 0.10.1 for the correction"}, "notes": ["Charges from +2 to −2 were calculated, in a supercell of 48 atoms whose images lie 10.1 Å apart. There, at one mean-value k-point, away from Γ, VASP relaxed 15 defect structures with PBEsol, and then, with r²SCAN+rVV10, the best at each charge that the defect held. A relaxation stops, often at its first step in the second functional, once it is predicted to gain under 4 meV more in the first or 8 meV in the second, and that gain is counted. One that runs out of steps may have up to 50 meV left. The size correction (after Kumagai and Oba) uses a static permittivity of 9.0 to 18.1 by axis.", "An electron that might trap itself beside it wasn't sought. Only the nearest neighbours are listed, so longer bonds may be left out."], "caution": "The crystal's structure or ground state is in some doubt; see the notes after the results.", "structure": {"cell": {"a": 4.176, "b": 5.723, "c": 5.88, "beta": 110.62}, "sites": [["Pd", "2a", 0, 0, 0], ["Se", "4e", 0.191, 0.1098, 0.6658]], "relaxed_in": "r²SCAN+rVV10", "starting_structure": "a calculated one from the Alexandria database"}, "values": {"host_band_gap_eV": 1.04, "stable_charges": [0], "transition_levels": [], "formation_energy_with_fermi_level_at_valence_band_top_eV": {"0": 0.09}, "formation_energy_with_fermi_level_in_mid_gap_eV": 0.09, "growth_for_these_energies": {"favours_the_defect": "most", "chemical_potentials_from_elements_at_0_K_eV": {"S": -0.09, "Se": -0.04}, "in_equilibrium_with": ["solid PdS₂ from the Materials Project"]}}, "ground_state": {"method": "r²SCAN+rVV10", "program": "our DFT code", "energy_above_hull_meV_per_atom": 10, "magnetic_order": "none"}, "notes_on_the_results": {"notes": ["Aligned by the mean electrostatic potential, HSE06's valence-band top lies 0.43 eV below r²SCAN+rVV10's, and its conduction-band bottom 0.19 eV above r²SCAN+rVV10's, whose gap is 0.42 eV with the supercell's settings. Unless it is said below, a deep level stays put while those edges move, so its depth changes by that edge's shift.", "The defect is neutral at every Fermi level, with no level in the gap.", "At a charge of 0, it has 1 Se at 2.27 Å and 2 Pd at 2.36 Å, where Se had 1 Se at 2.40 Å and 2 Pd at 2.45 Å.", "The remaining notes are on the crystal's structure and ground state.", "The crystal lies 10 meV per atom above another structure of this formula, one built by analogy with a form of PtSe₂, in space group P-3m1.", "In r²SCAN+rVV10, a gap as narrow as this crystal's is often half the real one, or less."], "on_the_method": {"known_error": "This sort of defect wasn't checked systematically, but donors' levels deeper than 0.1 eV were 0.4 eV from measured ones on average, and anion vacancies' 0.6 eV; formation energies were 0.5 eV off for Schottky and Frenkel pairs, nearly all in halides, and a like calculation of neutral oxygen vacancies was 0.8 eV off."}}, "run_times": {"this_property": ["Our DFT code, r²SCAN single point, 2 runs (6 atoms): 7 s (72 k-points) and 16 s (320 k-points) on 4 vCPUs (AMD EPYC).", "Our DFT code, r²SCAN single point with band energies (6 atoms, 162 k-points, bands at 277 k-points): 10 s on 16 vCPUs (AMD EPYC).", "Our DFT code, r²SCAN single point with band energies, 2 runs (6 atoms, 162 k-points): 10 s (bands at 15 k-points) and 12 s (bands at 44 k-points) on 4 vCPUs (AMD EPYC).", "Our DFT code, HSE06 single point with band energies (6 atoms, 126 k-points, bands at 8 k-points): 2.4 min on 16 vCPUs (Intel Xeon).", "Our DFT code, r²SCAN single point with band energies (6 atoms, 160 k-points, bands at 4 k-points): 16 s on 4 vCPUs (Intel Xeon).", "Our DFT code, r²SCAN DFPT Γ-point phonons, permittivity and Born charges with their ground state (6 atoms, 320 k-points, further k-points of its own for the field's response): 1.8 min on 16 vCPUs (Intel Xeon).", "pydefect, finite-size charge corrections, 12 runs: 2 to 3 s each on 4 vCPUs (AMD EPYC), summing to 25 s.", "Its runs, timed or not, include those on the perfect crystal, and any on an element, but not those behind its hull of competing phases."]}}